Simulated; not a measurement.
{"formula": "Ag2Cu3F10", "space_group": "C2/m", "property": "magnetic moments under pressure", "method": {"name": "r²SCAN, from cells of slightly less and more volume with the shape and atoms relaxed, at 0 K", "program": "dft", "known_error": "In our tests of r²SCAN on three strongly magnetic metals, the net moment's fall with pressure was within 12% of the measured one in two of them, but three times too small in YFe₂, and in 29 crystals whose d ln m/d ln V was 1 or more, another meta-GGA found no magnetic order in half, and typically differed by a factor of two in the rest."}, "notes": ["The remaining notes are on the crystal's structure and ground state.", "Without a U, r²SCAN can turn an insulating oxide or halide with moments into a metal.", "r²SCAN can give a metal moments that are too large, or that the real one lacks, and can choose the wrong order."], "structure": {"cell": {"a": 17.721, "b": 5.871, "c": 7.398, "beta": 112.03}, "sites": [["Ag", "4i", 0.1163, 0, 0.7112], ["Ag", "4i", 0.2171, 0, 0.3589], ["Cu", "4g", 0, 0.2414, 0], ["Cu", "4i", 0.3173, 0, 0.9744], ["Cu", "4i", 0.4221, 0, 0.5254], ["F", "4e", 0.25, 0.25, 0], ["F", "4h", 0, 0.2788, 0.5], ["F", "4i", 0.0114, 0, 0.1883], ["F", "4i", 0.2587, 0, 0.7125], ["F", "4i", 0.3703, 0, 0.2474], ["F", "4i", 0.4804, 0, 0.813], ["F", "8j", 0.1114, 0.2473, 0.0447], ["F", "8j", 0.148, 0.2682, 0.4677]], "relaxed_in": "r²SCAN", "starting_structure": "a calculated one from the Alexandria database"}, "values": {"log_moment_slope_with_log_volume": -0.06, "hydrostatic_bulk_modulus_GPa": 66.0}, "ground_state": {"method": "r²SCAN", "program": "dft", "energy_above_hull_meV_per_atom": 51, "magnetic_order": "ferrimagnetic"}, "notes_on_the_results": {"notes": ["With 2% less and more volume (steps of 0.02 in ln V), and the shape and atoms relaxed, in the same magnetic order, the pressure changes by +1.41 and −1.23 GPa, which is a bulk modulus of 66.0 GPa. Each 1% of volume changes a by 0.28%, b by 0.31% and c by 0.48%, and the angles too.", "The integral of the spin density's size, which is 0.31 μB per atom, changes by +0.09% when squeezed and by −0.14% when stretched, so d ln m/d ln V is −0.06. The net moment changes by +0.008 and −0.010 μB per formula unit."]}, "run_times": {"this_property": ["r²SCAN relaxation in a fixed cell, 9 runs (30 atoms, 243 k-points, spin-polarised): from 2.4 min (3 steps) to 4.9 min (5 steps) on 16 vCPUs (Intel Xeon), summing to 32 min."]}}